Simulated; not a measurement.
{"formula": "Bi2NiTcO6", "space_group": "P2_1/c", "property": "effective masses", "method": {"name": "r²SCAN+U without spin–orbit coupling or phonons, as the bare bands' conductivity masses, averaged over each edge's carriers at 300 K", "program": "The DFT code and BoltzTraP2 26.3.1", "known_error": "We have no test on magnets, whose masses depend strongly on the functional and the U."}, "notes": ["A carrier's mass is the harmonic mean over directions.", "The distance to the next band is the least at one k-point, among the states within 0.1 eV of the edge.", "A density-of-states mass is that of one band with both spins which would hold as many carriers.", "Spin–orbit coupling on its heavy atoms can change the masses markedly.", "The moments are held in their order, which a real crystal may have lost at 300 K. Another order, even of nearly the same energy, can halve or double a heavy mass.", "These masses can depend strongly on the U, and with the same U two codes differed by a quarter in one of our tests. Real carriers in such a crystal may hop as small polarons, which are left out.", "Coordinates of k are in the reciprocal axes of the conventional cell.", "The remaining notes are on the crystal's structure and ground state.", "With spin–orbit coupling a gap in r²SCAN+U is usually too narrow, so it needn't be nearer the real one than the gap without.", "r²SCAN+U can choose the wrong magnetic order, or give one to a crystal that really has none."], "caution": "Some of these results are doubtful; see the notes after them.", "structure": {"cell": {"a": 5.445, "b": 5.76, "c": 9.547, "beta": 124.96}, "sites": [["Bi", "4e", 0.2579, 0.0528, 0.7481], ["Ni", "2a", 0, 0, 0], ["Tc", "2d", 0.5, 0, 0.5], ["O", "4e", 0.1464, 0.0331, 0.2532], ["O", "4e", 0.2337, 0.6857, 0.0444], ["O", "4e", 0.3693, 0.201, 0.0508]], "relaxed_in": "r²SCAN+U (U = 2.4 eV on Ni)", "starting_structure": "a calculated one from the Alexandria database"}, "values": {"electron_mass_mₑ": 0.78, "electron_masses_by_direction_mₑ": {"at 15° from the normal to the bc plane": 0.59, "along b": 0.8, "at 15° from c": 1.1}, "electron_density_of_states_mass_mₑ": 0.48, "effective_density_of_conduction_states_at_300_K_per_cm3": 8.3e+18, "conduction_bottom_at": "zone-boundary point k = (0.5, 0, −1)", "distance_to_the_next_conduction_band_of_its_spin_eV": 0.13, "distance_to_the_conduction_bottom_of_the_other_spin_eV": 0.73, "hole_mass_mₑ": 1.9, "hole_masses_by_direction_mₑ": {"at 9° from the normal to the bc plane": 1.1, "along b": 2.1, "at 9° from c": 5.7}, "hole_density_of_states_mass_mₑ": 2.4, "effective_density_of_valence_states_at_300_K_per_cm3": 9.2e+19, "valence_top_at": "zone-boundary point k = (0.5, 0, −1)", "distance_to_the_next_valence_band_of_its_spin_eV": 0.0, "distance_to_the_valence_top_of_the_other_spin_eV": 0.93}, "ground_state": {"method": "r²SCAN+U", "program": "dft", "energy_above_hull_meV_per_atom": 32, "magnetic_order": "ferrimagnetic", "kind_of_order_is_decided_in_this_method": false}, "notes_on_the_results": {"notes": ["The gap of these bands, 1.18 eV, is well under HSE06's, 2.19, but HSE06 can overstate the gaps of such compounds, so either may be the nearer.", "The remaining notes are on the crystal's structure and ground state.", "The magnetic order is undecided, since the lowest states are too close to rank with confidence.", "The gap depends on the order: in r²SCAN+U and on the same k-points, another state, with opposed spins and no net moment, has a gap that is 0.39 eV wider.", "The crystal has moments on Tc, which has no U, and in our tests on such compounds the gap in r²SCAN+U was typically a third of HSE06's."]}, "run_times": {"this_property": ["r²SCAN+U single point with band energies, 6 runs (20 atoms, 192 k-points, spin-polarised): from 33 s (bands at 320 k-points) to 77 s (bands at 272 k-points) on 16 vCPUs, summing to 4.9 min.", "BoltzTraP2, band interpolation and Boltzmann transport (20 atoms, 7 bands, 676 irreducible k-points): 52 s on 4 vCPUs (AMD EPYC).", "Together these used 82 vCPU-minutes."]}}